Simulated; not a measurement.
{"formula": "Ag3Zn4F12", "space_group": "Im-3", "property": "orbital make-up of the electronic states", "method": {"name": "r²SCAN, with Löwdin's projections of the states", "program": "our DFT code", "known_error": "In our tests on 61 crystals, our DFT code and VASP agreed within 0.05 eV on a centre and 1 point on a share nine times in ten, but another choice of orbitals often changes a share by 10 to 60% of itself, and typically moves a centre by 0.1 eV, or by 0.3 for an early metal's d and 0.7 for a metal's p."}, "notes": ["Our DFT code projects the states on free atoms' orbitals, made orthogonal by Löwdin's method, and our own script averages over energy, so counts and shares are approximate.", "A shell's centre is the mean energy of the middle 80% of its filled states, over all its element's atoms, and its marks are the means around their 10% and 90% points. Its count includes its share of the bonds, so a formally empty shell has one too.", "What a shell has below the lowest energy that is counted, as in the 2s bands of N, O and F, is left out, so its count can be short.", "In our tests against measurement (in arXiv:1505.05245 and arXiv:2007.11150), r²SCAN put the d states of Zn and Cd 1.6 to 3.2 eV too high.", "Energies are from the Fermi level, and states are counted down to −12 eV, or −17 for Zn 3d. A shell may have gaps between its marks, so its centre is a mean and needn't be a level. Weight in a distant band can pull a mark far out, and the centre too.", "Densities of states are of both spins, and are converged to about 5%, except beside narrow peaks and in dips. Those at the Fermi level are averaged over about 0.1 eV, so beside a steep edge they take in its tail.", "The rest of the states lies in shells that aren't named, such as most elements' outer s, or in no orbital, as between the atoms. Most metals' empty p shells aren't projected on, so their neighbours' counts and shares take in part of that weight.", "The remaining notes are on the crystal's structure and ground state.", "Without a U, r²SCAN can turn an insulating oxide or halide with moments into a metal.", "r²SCAN can give a metal moments that are too large, or that the real one lacks, and can choose the wrong order."], "caution": "The crystal's structure or ground state is in some doubt; see the notes after the results.", "structure": {"cell": {"a": 7.877}, "sites": [["Ag", "6b", 0, 0.5, 0.5], ["Zn", "8c", 0.25, 0.25, 0.25], ["F", "24g", 0, 0.2091, 0.2969]], "relaxed_in": "r²SCAN", "starting_structure": "a calculated one from the Alexandria database"}, "values": {"filled_shells": {"Ag 4d": {"electrons_per_atom": 9.7, "centre_eV": -1.65, "lower_mark_eV": -3.9, "upper_mark_eV": -0.7}, "Zn 3d": {"electrons_per_atom": 10.0, "centre_eV": -4.16, "lower_mark_eV": -5.9, "upper_mark_eV": -2.3}, "F 2p": {"electrons_per_atom": 5.8, "centre_eV": -3.99, "lower_mark_eV": -6.0, "upper_mark_eV": -1.8}}, "states_at_the_fermi_level_per_eV_per_atom": 0.77, "mean_states_per_eV_per_atom_in_ranges_from_the_fermi_level": {"−1.5 to 0 eV": 0.73, "−0.3 to 0 eV": 0.35, "0 to 0.3 eV": 0.18, "0 to 1.5 eV": 0.035}, "shares_at_the_fermi_level_percent": {"Ag 4d": 69, "F 2p": 28, "Zn 3d": 1, "the rest": 1}, "states_at_the_fermi_level_per_eV_per_atom_of_its_element": {"Ag 4d": 3.39, "Zn 3d": 0.032, "F 2p": 0.34}}, "ground_state": {"method": "r²SCAN", "program": "our DFT code", "energy_above_hull_meV_per_atom": 21, "magnetic_order": "ferromagnetic", "kind_of_order_is_decided_in_this_method": false}, "notes_on_the_results": {"notes": ["Within 1.5 eV of the Fermi level the density of states, per eV and atom and averaged over about 0.1 eV, is highest (2.57) at the lower end of that range. Within 1.5 eV of the Fermi level it is lowest (0.000) at +1.25 eV.", "The remaining notes are on the crystal's structure and ground state.", "The magnetic order is undecided, since the lowest states are too close to rank with confidence."]}, "run_times": {"this_property": ["Our DFT code, r²SCAN single point with density of states (19 atoms, 7×7×7 k-mesh, 12×12×12 k-mesh for the density of states, spin-polarised): 40 s on 16 vCPUs (AMD EPYC)."]}}